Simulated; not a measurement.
{"formula": "BaNiSi", "space_group": "P4/nmm", "property": "one free layer's structure and bands, and the energy to peel it off the crystal", "method": {"name": "r²SCAN+rVV10", "program": "dft", "known_error": "In our tests its exfoliation energies lay within the wide scatter of measurements for three crystals and 35% under the one measurement for a fourth, and of gapless layers only graphene has been compared, whose work function it put 0.3 eV too low."}, "notes": ["The layer's values leave out spin–orbit coupling.", "The layer was relaxed with about 14 Å of vacuum between its images, keeping its symmetry, and wasn't tested for distortions or unstable vibrations. Its cell is converged to about 0.3% by its stress, with any steps made between relaxations in fixed cells.", "The space group and the ground state are the bulk crystal's, as are the sizes of the errors in the later notes, though their warnings about the method hold for the layer too."], "caution": "Some of these results are doubtful; see the notes after them.", "structure": {"free_layer": {"layer_group_in_its_standard_setting": "p4/nmm", "cell": {"a": 4.032, "b": 4.032, "gamma": 90.0}, "columns": ["element", "x", "y", "height_Å"], "atoms": [["Ba", 0.5, 0.5, -2.721], ["Ba", 0.0, 0.0, 2.721], ["Ni", 0.0, 0.5, 0.0], ["Ni", 0.5, 0.0, 0.0], ["Si", 0.0, 0.0, -1.074], ["Si", 0.5, 0.5, 1.074]], "relaxed_in": "r²SCAN+rVV10"}, "bulk_crystal": {"origin_choice": 2, "cell": {"a": 4.012, "c": 9.881}, "sites": [["Ba", "2c", 0.25, 0.25, 0.2861], ["Ni", "2a", 0.75, 0.25, 0], ["Si", "2c", 0.25, 0.25, 0.8919]], "relaxed_in": "r²SCAN+rVV10", "starting_structure": "a calculated one from the Open Quantum Materials Database"}}, "values": {"exfoliation_energy_meV_per_Å2": 40.8, "exfoliation_energy_meV_per_atom": 109, "layer_band_gap_eV": 0.0, "layer_states_at_fermi_level_per_eV_per_atom": 0.99, "layer_work_function_eV": 2.55, "layer_magnetic_order": "none", "layer_thickness_between_outermost_nuclei_Å": 5.44, "layer_strain_when_freed_percent": 0.5, "layer_spacing_in_the_crystal_Å": 9.88, "shortest_contact_between_layers_Å": 5.09}, "ground_state": {"method": "r²SCAN+rVV10", "program": "dft", "energy_above_hull_meV_per_atom": 22, "magnetic_order": "none"}, "notes_on_the_results": {"notes": ["Those differ slightly, which adds to the error of any difference between the runs, and can by itself fail a check.", "The shortest contact between the crystal's layers is Ba–Ba, which may be partly a chemical bond, unlike those in the van der Waals crystals of our tests.", "The remaining notes are on the crystal's structure and ground state.", "The crystal lies 22 meV per atom above another structure of this formula, one from our own calculations in space group C2/m."]}, "run_times": {"this_property": ["r²SCAN+rVV10 single point (6 atoms, 1,372 k-points): 25 s on 4 vCPUs (Intel Xeon).", "r²SCAN+rVV10 single point (6 atoms, 1,372 k-points): 12 s on 16 vCPUs (AMD EPYC).", "r²SCAN+rVV10 single point, 4 runs (6 atoms, 196 k-points, cell with vacuum): from 15 s to 4.0 min (spin-polarised) on 4 vCPUs, summing to 5.6 min.", "r²SCAN+rVV10 relaxation in a fixed cell, 4 runs (6 atoms, 196 k-points, cell with vacuum): from 18 s (4 steps) to 60 s (spin-polarised, 5 steps) on 16 vCPUs (AMD EPYC), summing to 2.7 min.", "r²SCAN+rVV10 single point with band energies (6 atoms, 196 k-points, bands at 96 k-points, cell with vacuum): 17 s on 16 vCPUs (Intel Xeon).", "Together these used 74 vCPU-minutes."]}}